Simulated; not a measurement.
{"material": "RhO₂ on AlN(0001)", "family": "contacts to nitride semiconductors", "design": {"semiconductor": "AlN", "face": "(0001)", "contact": "RhO2"}, "name": "RhO₂ on AlN(0001)", "semiconductor": "AlN", "semiconductor_face": "(0001)", "contact": "RhO2", "contact_structure": "relaxed from COD 1538934", "contact_space_group": "P4_2/mnm", "spin": "none, so any magnetic order is left out", "terminating_element": null, "segregated_element": null, "method": "Periodic cells of alternating semiconductor and contact, each with two interfaces and its own orientation of the contact, which takes the strain. The learned potential PET-MAD chose each cell's endings and arrangement. Our DFT code then relaxed all but the semiconductor's middle in r²SCAN (PAW, 480 eV). A barrier joins r²SCAN's Fermi level to the bulk's HSE06 band edges through the electrostatic potential in that middle, with spin–orbit coupling in the valence edge. It is the named face's, and the interface energy is the mean of that face's and the opposite one's. The interface energy is against the bulk semiconductor and the strained contact, whose strain energy is the learned potential's, at the chemical potentials given, which are in the middle of any range that is left free, and against the pure element for any added atoms. That with no reservoir has each cell at the potentials that favour it least, of those that the two crystals allow. A relaxation has settled once its forces are under 0.12 eV/Å and the next step promises under 0.03 eV, or once they are under 0.35 eV/Å and two steps have gained under 0.03 eV.", "check_against_measurements": {"summary": "This method failed its comparison with measurements on such contacts. Against published electron barriers of 13 contacts on GaN and AlN, it was 1.16 eV off (root mean square), though studies of n-type and p-type layers differ by more than that among themselves. Within one study, the difference between two contacts was 1.00 eV off, which is worse than the 0.42 eV of predicting none. AlGaN₂, BN, most compounds and interface energies are unchecked. That comparison came before the search was made to favour stoichiometric faces, and a rerun of most of its cases was still worse than predicting none. The calculated gaps of GaN and AlN are 3.15 and 5.61 eV, against a measured 3.43 (Liu et al., MRS Proceedings) and 6.02 (Physical Review B 82, 075208, 2010). So these values are this method's, and aren't known to be a real contact's.", "properties": {}}, "notes": ["on this polar face the barrier is rough, as the potential's slope in the semiconductor's middle is followed in a straight line to the face", "every interface is clean and at 0 K; the search lets the outer 3 to 4 Å of each crystal mix, which for a reactive metal can take up most or all of the contact, as that may be only 11 Å thick", "the search is short and can miss the lowest arrangement, and the barriers have no image lowering or band bending", "the k-mesh is shifted to leave out the zone's centre, so states at a band's very edge aren't sampled; a negative barrier means that the Fermi level lies in the band, and its size is rough", "VASP supplied the band edges' small steps from the k-mesh to the true extrema, and the spin–orbit shift", "in choosing the cells, any more or less N than a stoichiometric face has was priced at whichever end of the semiconductor's range of chemical potentials favours it least", "the search could add or remove outer atoms, so the element that meets the contact needn't be the one that usually ends this face"], "caution": "Some of these results are doubtful; see the notes after them.", "electron_barrier_eV": 3.94, "hole_barrier_eV": 1.67, "hse06_band_gap_eV": 5.61, "interface_energy_J_per_m2": -4.94, "interface_energy_with_no_reservoir_J_per_m2": -1.56, "values_are": "means over the cells", "cells_without_a_result": 0, "barrier_standard_error_eV": 0.27, "barrier_standard_error_is": "from the 0.27 eV by which such a contact's cells usually scatter", "chemical_potentials_against_the_elements_eV": {"Al": -1.63, "N": -1.63, "Rh": -1.43, "O": -0.71}, "cells": [{"contact_face": "(101)", "contact_strains_percent": [3.9, -1.2], "area_angstrom2": 50.1, "formula": "Al63N54O41Rh16", "electron_barrier_eV": 3.94, "hole_barrier_eV": 1.67, "interface_energy_J_per_m2": -4.94, "rough_electron_barrier_at_the_opposite_face_eV": 4.51, "k_mesh": [6, 4, 1], "largest_force_eV_per_angstrom": 0.041, "relaxation_settled": true, "thickest_mixed_layer_angstrom": 2.8, "contact_atoms": 57, "contact_atoms_over_3.6_angstrom_from_the_semiconductors": 13, "structure_from_the_learned_potential": {"lattice_angstrom": [[0.0, 5.38, 0.0], [-9.318, 0.0, 0.0], [-4.301, 2.25, 35.932]], "species": ["O", "Rh", "O", "O", "Al", "Rh", "Rh", "Rh", "O", "O", "O", "O", "O", "O", "O", "O", "Al", "Al", "Al", "O", "O", "Al", "Al", "Al", "N", "N", "N", "N", "N", "N", "Al", "Al", "Al", "Al", "Al", "Al", "N", "N", "N", "N", "N", "N", "Al", "Al", "Al", "Al", "Al", "Al", "N", "N", "N", "N", "N", "N", "Al", "Al", "Al", "Al", "Al", "Al", "N", "N", "N", "N", "N", "N", "Al", "Al", "Al", "Al", "Al", "Al", "N", "N", "N", "N", "N", "N", "Al", "Al", "Al", "Al", "Al", "Al", "N", "N", "N", "N", "N", "N", "Al", "Al", "Al", "Al", "Al", "Al", "N", "N", "N", "N", "N", "N", "Al", "Al", "Al", "Al", "Al", "Al", "N", "N", "N", "N", "N", "N", "Al", "Al", "Al", "Al", "Al", "Al", "N", "N", "N", "N", "N", "N", "Al", "Al", "Al", "Al", "Al", "Al", "O", "O", "O", "O", "O", "O", "Al", "Al", "O", "O", "Rh", "Rh", "Rh", "Rh", "O", "O", "O", "O", "O", "O", "O", "O", "Rh", "Rh", "Rh", "Rh", "O", "O", "O", "O", "O", "O", "O", "O", "Rh", "Rh", "Rh", "Rh", "O", "O", "O", "O"], "cartesian_positions_angstrom": [[-1.301, 2.624, -15.556], [-1.561, 4.64, -15.361], [-6.246, 2.18, -15.453], [-5.304, 4.805, -15.396], [-9.188, 1.693, -15.084], [-4.553, 1.431, -14.894], [-6.962, 3.856, -14.774], [-3.814, 3.794, -14.619], [-0.113, 0.135, -14.27], [-2.951, 0.379, -14.283], [-8.401, 2.825, -14.007], [-5.176, 1.162, -12.899], [-6.454, 3.461, -12.666], [-4.25, 4.27, -12.606], [-7.614, 0.532, -12.541], [-1.541, 4.544, -12.378], [-0.038, 0.144, -12.36], [-3.056, 0.197, -12.318], [-7.851, 2.332, -12.301], [-2.986, 1.999, -12.299], [-0.315, 1.892, -12.201], [-6.06, 5.174, -12.168], [-4.7, 2.644, -12.081], [-1.622, 2.902, -11.806], [-7.758, 2.644, -10.343], [-9.292, 5.344, -10.278], [-6.153, 5.333, -10.28], [-3.114, 0.04, -10.27], [-4.71, 2.681, -10.211], [-1.588, 2.756, -9.989], [-7.754, 4.441, -9.73], [-9.311, 1.768, -9.705], [-6.24, 1.754, -9.668], [-4.619, 4.481, -9.645], [-3.149, 1.792, -9.62], [-1.551, 4.575, -9.608], [-7.754, 4.464, -7.793], [-6.224, 1.774, -7.763], [-9.298, 1.784, -7.769], [-4.648, 4.476, -7.741], [-3.133, 1.787, -7.718], [-1.552, 4.527, -7.708], [-1.549, 2.696, -7.224], [-6.214, 5.363, -7.182], [-7.766, 2.684, -7.181], [-9.294, 0.004, -7.176], [-4.676, 2.683, -7.164], [-3.111, 0.006, -7.137], [-6.214, 5.376, -5.273], [-7.764, 2.69, -5.272], [-3.11, 5.378, -5.244], [-4.668, 2.688, -5.26], [0.012, -0.001, -5.267], [-1.55, 2.688, -5.288], [-7.763, 4.48, -4.681], [-0.003, 1.794, -4.691], [-4.662, 4.481, -4.679], [-6.216, 1.789, -4.683], [-1.548, 4.478, -4.692], [-3.102, 1.798, -4.688], [-7.765, 4.483, -2.781], [0.0, 1.793, -2.781], [-4.659, 4.483, -2.781], [-6.212, 1.793, -2.781], [-1.553, 4.483, -2.781], [-3.106, 1.793, -2.781], [-6.212, 5.38, -2.193], [-7.765, 2.69, -2.193], [-3.106, 5.38, -2.193], [-4.659, 2.69, -2.193], [0.0, 0.0, -2.193], [-1.553, 2.69, -2.193], [-6.212, 5.38, -0.294], [-7.765, 2.69, -0.294], [-3.106, 5.38, -0.294], [-4.659, 2.69, -0.294], [0.0, 0.0, -0.294], [-1.553, 2.69, -0.294], [-7.765, 4.483, 0.294], [0.0, 1.793, 0.294], [-4.659, 4.483, 0.294], [-6.212, 1.793, 0.294], [-1.553, 4.483, 0.294], [-3.106, 1.793, 0.294], [-7.765, 4.483, 2.193], [0.0, 1.793, 2.193], [-4.659, 4.483, 2.193], [-6.212, 1.793, 2.193], [-1.553, 4.483, 2.193], [-3.106, 1.793, 2.193], [-6.212, 5.38, 2.781], [-7.765, 2.69, 2.781], [-3.106, 5.38, 2.781], [-4.659, 2.69, 2.781], [0.0, 0.0, 2.781], [-1.553, 2.69, 2.781], [-6.214, 5.374, 4.683], [-7.77, 2.693, 4.691], [-3.1, 5.383, 4.69], [-4.657, 2.684, 4.682], [0.002, 0.004, 4.668], [-1.554, 2.693, 4.668], [-7.778, 4.493, 5.288], [-0.015, 1.79, 5.276], [-4.655, 4.478, 5.268], [-6.215, 1.788, 5.27], [-1.537, 4.48, 5.274], [-3.093, 1.803, 5.286], [-1.518, 4.486, 7.156], [-4.646, 4.464, 7.163], [-0.032, 1.794, 7.16], [-6.222, 1.774, 7.167], [-3.081, 1.817, 7.19], [-7.788, 4.504, 7.194], [-3.065, -0.005, 7.719], [-7.803, 2.683, 7.728], [-4.668, 2.66, 7.754], [-6.199, 5.348, 7.754], [-1.52, 2.735, 7.848], [-0.032, 0.042, 7.854], [-3.037, -0.002, 9.563], [-7.83, 2.682, 9.575], [-6.16, 5.281, 9.665], [-4.701, 2.594, 9.667], [-1.518, 2.782, 9.774], [-0.036, 0.085, 9.784], [-4.525, 4.394, 10.135], [-6.333, 1.701, 10.14], [-3.05, 1.779, 10.147], [-7.813, 4.467, 10.158], [-9.296, 1.866, 10.529], [-1.59, 4.553, 10.55], [-3.727, 4.291, 11.77], [-7.059, 1.614, 11.789], [-2.94, 1.44, 11.861], [-7.852, 4.15, 11.876], [-0.364, 2.159, 12.381], [-1.122, 4.84, 12.395], [-4.203, 0.494, 12.636], [-6.591, 3.19, 12.64], [-5.669, 4.73, 13.044], [-5.117, 2.037, 13.05], [-9.072, 3.816, 13.41], [-1.718, 1.123, 13.4], [-4.104, 3.623, 13.748], [-6.682, 0.938, 13.754], [-3.39, 0.1, 14.212], [-2.488, 2.726, 14.226], [-7.396, 2.791, 14.218], [-8.29, 0.031, 14.248], [-4.922, 3.668, 15.524], [-0.435, 3.784, 15.306], [-5.867, 0.978, 15.525], [-1.031, 1.088, 15.303], [-6.561, 2.745, 16.142], [-1.864, 2.725, 16.066], [-8.926, 0.043, 16.086], [-4.218, 0.056, 16.126], [-7.371, 4.416, 16.79], [-2.648, 4.439, 16.755], [-8.146, 1.761, 16.771], [-3.399, 1.729, 16.741], [-5.014, 0.136, 17.904], [-0.37, 0.151, 17.921], [-5.791, 2.811, 17.947], [-1.128, 2.824, 17.9], [-6.556, 4.534, 18.597], [-1.904, 4.506, 18.578], [-8.919, 1.851, 18.574], [-4.264, 1.798, 18.631], [-7.409, 0.788, 19.427], [-2.734, 0.781, 19.348], [-8.127, 3.555, 19.257], [-3.425, 3.468, 19.32]]}, "structure_relaxed_in_r2scan": {"lattice_angstrom": [[0.0, 5.38, 0.0], [-9.318, 0.0, 0.0], [-4.325, 2.276, 35.952]], "species": ["O", "Rh", "O", "O", "Al", "Rh", "Rh", "Rh", "O", "O", "O", "O", "O", "O", "O", "O", "Al", "Al", "Al", "O", "O", "Al", "Al", "Al", "N", "N", "N", "N", "N", "N", "Al", "Al", "Al", "Al", "Al", "Al", "N", "N", "N", "N", "N", "N", "Al", "Al", "Al", "Al", "Al", "Al", "N", "N", "N", "N", "N", "N", "Al", "Al", "Al", "Al", "Al", "Al", "N", "N", "N", "N", "N", "N", "Al", "Al", "Al", "Al", "Al", "Al", "N", "N", "N", "N", "N", "N", "Al", "Al", "Al", "Al", "Al", "Al", "N", "N", "N", "N", "N", "N", "Al", "Al", "Al", "Al", "Al", "Al", "N", "N", "N", "N", "N", "N", "Al", "Al", "Al", "Al", "Al", "Al", "N", "N", "N", "N", "N", "N", "Al", "Al", "Al", "Al", "Al", "Al", "N", "N", "N", "N", "N", "N", "Al", "Al", "Al", "Al", "Al", "Al", "O", "O", "O", "O", "O", "O", "Al", "Al", "O", "O", "Rh", "Rh", "Rh", "Rh", "O", "O", "O", "O", "O", "O", "O", "O", "Rh", "Rh", "Rh", "Rh", "O", "O", "O", "O", "O", "O", "O", "O", "Rh", "Rh", "Rh", "Rh", "O", "O", "O", "O"], "cartesian_positions_angstrom": [[-1.276, 2.571, -15.603], [-1.544, 4.586, -15.33], [-6.22, 2.175, -15.479], [-5.307, 4.812, -15.422], [-9.175, 1.647, -15.084], [-4.527, 1.412, -14.897], [-6.951, 3.828, -14.785], [-3.841, 3.782, -14.615], [-0.096, 0.084, -14.276], [-2.903, 0.381, -14.29], [-8.398, 2.807, -14.031], [-5.199, 1.185, -12.934], [-6.466, 3.465, -12.69], [-4.263, 4.298, -12.612], [-7.62, 0.529, -12.562], [-1.543, 4.538, -12.392], [-0.038, 0.137, -12.33], [-3.041, 0.206, -12.301], [-7.859, 2.327, -12.311], [-2.999, 2.018, -12.349], [-0.328, 1.886, -12.26], [-6.06, 5.18, -12.181], [-4.705, 2.656, -12.092], [-1.625, 2.891, -11.827], [-7.765, 2.65, -10.367], [-9.294, 5.354, -10.301], [-6.153, 5.342, -10.294], [-3.111, 0.05, -10.288], [-4.708, 2.689, -10.226], [-1.588, 2.754, -10.017], [-7.754, 4.449, -9.729], [-9.311, 1.776, -9.691], [-6.241, 1.764, -9.672], [-4.621, 4.49, -9.644], [-3.148, 1.799, -9.611], [-1.548, 4.571, -9.611], [-7.755, 4.468, -7.802], [-6.225, 1.78, -7.774], [-9.301, 1.788, -7.772], [-4.648, 4.48, -7.749], [-3.131, 1.792, -7.722], [-1.553, 4.527, -7.719], [-1.55, 2.7, -7.208], [-6.215, 5.368, -7.181], [-7.767, 2.687, -7.177], [-9.297, 0.006, -7.172], [-4.676, 2.687, -7.16], [-3.11, 0.009, -7.134], [-6.214, 5.379, -5.276], [-7.764, 2.693, -5.274], [-3.11, 5.38, -5.246], [-4.668, 2.691, -5.263], [0.011, 0.001, -5.269], [-1.55, 2.691, -5.285], [-7.763, 4.483, -4.68], [-0.002, 1.796, -4.688], [-4.663, 4.483, -4.677], [-6.216, 1.792, -4.681], [-1.548, 4.481, -4.688], [-3.104, 1.799, -4.685], [-7.765, 4.483, -2.781], [0.0, 1.793, -2.781], [-4.659, 4.483, -2.781], [-6.212, 1.793, -2.781], [-1.553, 4.483, -2.781], [-3.106, 1.793, -2.781], [-6.212, 5.38, -2.193], [-7.765, 2.69, -2.193], [-3.106, 5.38, -2.193], [-4.659, 2.69, -2.193], [0.0, 0.0, -2.193], [-1.553, 2.69, -2.193], [-6.212, 5.38, -0.294], [-7.765, 2.69, -0.294], [-3.106, 5.38, -0.294], [-4.659, 2.69, -0.294], [0.0, 0.0, -0.294], [-1.553, 2.69, -0.294], [-7.765, 4.483, 0.294], [0.0, 1.793, 0.294], [-4.659, 4.483, 0.294], [-6.212, 1.793, 0.294], [-1.553, 4.483, 0.294], [-3.106, 1.793, 0.294], [-7.765, 4.483, 2.193], [0.0, 1.793, 2.193], [-4.659, 4.483, 2.193], [-6.212, 1.793, 2.193], [-1.553, 4.483, 2.193], [-3.106, 1.793, 2.193], [-6.212, 5.38, 2.781], [-7.765, 2.69, 2.781], [-3.106, 5.38, 2.781], [-4.659, 2.69, 2.781], [0.0, 0.0, 2.781], [-1.553, 2.69, 2.781], [-6.211, 5.373, 4.686], [-7.767, 2.694, 4.694], [-3.1, 5.384, 4.693], [-4.657, 2.683, 4.686], [0.004, 0.004, 4.671], [-1.553, 2.694, 4.671], [-7.775, 4.493, 5.279], [-0.013, 1.79, 5.267], [-4.653, 4.477, 5.262], [-6.214, 1.787, 5.263], [-1.535, 4.481, 5.265], [-3.093, 1.804, 5.277], [-1.516, 4.486, 7.153], [-4.643, 4.461, 7.167], [-0.029, 1.795, 7.156], [-6.221, 1.771, 7.169], [-3.081, 1.815, 7.19], [-7.784, 4.503, 7.194], [-3.063, -0.006, 7.703], [-7.801, 2.682, 7.709], [-4.668, 2.658, 7.741], [-6.195, 5.346, 7.742], [-1.519, 2.734, 7.823], [-0.028, 0.042, 7.827], [-3.034, -0.004, 9.552], [-7.827, 2.681, 9.561], [-6.155, 5.278, 9.666], [-4.703, 2.59, 9.668], [-1.516, 2.778, 9.759], [-0.028, 0.084, 9.767], [-4.518, 4.391, 10.119], [-6.336, 1.699, 10.122], [-3.048, 1.776, 10.129], [-7.808, 4.464, 10.136], [-9.294, 1.865, 10.487], [-1.577, 4.553, 10.497], [-3.732, 4.302, 11.772], [-7.075, 1.617, 11.784], [-2.959, 1.454, 11.846], [-7.852, 4.155, 11.856], [-0.379, 2.173, 12.378], [-1.12, 4.857, 12.389], [-4.212, 0.508, 12.623], [-6.6, 3.202, 12.624], [-5.677, 4.742, 13.031], [-5.131, 2.051, 13.032], [-9.083, 3.819, 13.385], [-1.725, 1.126, 13.374], [-4.118, 3.633, 13.732], [-6.692, 0.946, 13.736], [-3.39, 0.092, 14.194], [-2.555, 2.66, 14.246], [-7.416, 2.784, 14.199], [-8.246, -0.035, 14.267], [-4.97, 3.708, 15.5], [-0.516, 3.837, 15.265], [-5.842, 1.022, 15.498], [-0.972, 1.148, 15.257], [-6.575, 2.748, 16.133], [-1.877, 2.717, 16.058], [-8.947, 0.036, 16.076], [-4.23, 0.061, 16.118], [-7.438, 4.37, 16.813], [-2.707, 4.395, 16.776], [-8.118, 1.72, 16.787], [-3.366, 1.694, 16.768], [-5.064, 0.149, 17.887], [-0.435, 0.19, 17.883], [-5.778, 2.825, 17.923], [-1.097, 2.872, 17.862], [-6.581, 4.524, 18.605], [-1.927, 4.498, 18.582], [-8.926, 1.844, 18.575], [-4.292, 1.775, 18.638], [-7.439, 0.77, 19.433], [-2.775, 0.738, 19.367], [-8.11, 3.52, 19.284], [-3.414, 3.42, 19.358]]}}], "notes_on_the_results": {"notes": ["in its cell the two crystals have mixed, so the interface isn't abrupt: the barrier there is that of the mixed layer found, and not of the contact's own crystal and face, and the interface energy includes the heat of that reaction, as far as this thin cell and short search let it go", "the search could add or remove atoms at the chemical potentials given, as if from a reservoir, and the interface energy includes what that gained; had the two crystals been their only source, with pure elements left over, the same cells would give −1.56 J/m², or less if those elements reacted in turn"]}, "run_times": ["structure search with the learned potential PET-MAD (174 atoms): 1,289 s on 16 vCPUs (AMD EPYC).", "r²SCAN relaxation in our DFT code (174 atoms): 266 s on 16 vCPUs (AMD EPYC).", "r²SCAN single point in our DFT code (174 atoms): 1,524 s on 16 vCPUs (Intel Xeon)."]}